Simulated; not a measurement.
{"formula": "Ba2CuO2F", "space_group": "R-3m", "property": "phonon spectrum", "method": {"name": "harmonic phonons by finite displacements in r²SCAN", "program": "The DFT code for the forces and phonopy 4.13 for the interpolation, with our own scripts for the force constants and sums", "known_error": "In our tests of r²SCAN on insulators without moments, the highest optical frequency at Γ, without any longitudinal shift, was typically 1.3% from the measured one (91 crystals) and the entropy at 298 K 1.2% (62), with nine in ten within about 6 and 4%, but one soft polar mode was 30% too low."}, "notes": ["The force constants are from frozen waves at 8 distinct wavevectors, on a superlattice that is at least 16 Å across.", "The LO–TO splitting is from Born charges and ε∞ found by perturbation theory with r²SCAN.", "The optical frequencies at Γ are without the shift of the longitudinal modes.", "The sums over the modes are given whether or not the crystal survives to each temperature, and leave out anharmonicity and thermal expansion.", "An instability between the calculated wavevectors could be missed, as could a weak one to a uniform strain.", "The Debye temperature is that of a Debye spectrum with the same mean frequency, and can lie far from the usual one, which rests on the sound waves.", "The dispersion's lines are in the reciprocal axes of the conventional cell, and run from Γ up to the wave that doubles the primitive cell. A point with * is interpolated, which is least sure for the lowest branches, and can make a real mode imaginary. At ζ = 0 the longitudinal modes have their shift for that direction.", "Wavevectors q are in the reciprocal axes of the conventional cell.", "The remaining notes are on the crystal's structure and ground state.", "r²SCAN binds monovalent Cu in oxides too weakly against divalent Cu and the metal, by about 0.1 eV for each Cu atom in our test against measurement. So it makes Cu₂O unstable against CuO and Cu, though the real one is stable.", "r²SCAN puts Cu's and Ag's filled d levels too high, so such a compound's gap is typically 0.8 to 1.5 eV too narrow, and can close."], "structure": {"cell": {"a": 4.224, "c": 25.057}, "sites": [["Ba", "6c", 0, 0, 0.2329], ["Cu", "3a", 0, 0, 0], ["O", "6c", 0, 0, 0.0714], ["F", "3b", 0, 0, 0.5]], "relaxed_in": "r²SCAN", "starting_structure": "a calculated one, made by putting other elements into a structure from the Materials Project or the Crystallography Open Database and relaxing it with the learned potential PET-OMat"}, "values": {"has_imaginary_modes": false, "highest_frequency_cm-1": 683, "optical_frequencies_at_gamma_cm-1": [49, 49, 111, 119, 119, 127, 131, 131, 205, 270, 270, 309, 309, 612, 641], "highest_longitudinal_frequency_at_gamma_cm-1": 683, "frequencies_at_zone_boundary_cm-1": {"q = (0, 1/2, 1)": [15, 57, 62, 64, 78, 111, 119, 135, 150, 160, 162, 177, 258, 298, 344, 373, 580, 620], "q = (0, 0, 3/2)": [28, 28, 38, 38, 48, 85, 122, 122, 126, 126, 184, 248, 273, 273, 307, 307, 612, 682], "q = (1/2, 0, 1/2)": [49, 50, 69, 71, 94, 114, 120, 122, 133, 151, 164, 180, 258, 298, 355, 366, 581, 617]}, "dispersion_cm-1": {"(ζ, 0, 0)": {"ζ = 0": [0, 0, 0, 49, 49, 111, 119, 127, 128, 131, 174, 205, 270, 270, 309, 389, 612, 641], "ζ = 3/8*": [45, 52, 69, 71, 80, 112, 120, 130, 132, 156, 157, 174, 261, 299, 341, 379, 585, 620], "ζ = 3/4": [31, 42, 56, 57, 92, 105, 119, 122, 132, 134, 166, 177, 265, 303, 337, 365, 592, 639], "ζ = 9/8*": [28, 29, 46, 50, 59, 94, 122, 123, 126, 131, 177, 204, 272, 298, 305, 349, 603, 662], "ζ = 3/2": [15, 57, 62, 64, 78, 111, 119, 135, 150, 160, 162, 177, 258, 298, 344, 373, 580, 620]}, "(ζ, ζ, 0)": {"ζ = 0": [0, 0, 0, 49, 49, 111, 119, 127, 128, 131, 174, 205, 270, 270, 309, 389, 612, 641], "ζ = 1/6*": [42, 51, 67, 72, 79, 105, 121, 125, 135, 144, 165, 166, 267, 301, 331, 382, 591, 625], "ζ = 1/4": [49, 61, 73, 74, 93, 113, 119, 132, 140, 151, 159, 172, 270, 290, 348, 372, 581, 617], "ζ = 1/3*": [37, 53, 76, 87, 102, 116, 122, 131, 148, 152, 154, 175, 277, 278, 361, 361, 576, 615], "ζ = 1/2": [15, 57, 62, 64, 78, 111, 119, 135, 150, 160, 162, 177, 258, 298, 344, 373, 580, 620]}, "(0, 0, ζ)": {"ζ = 0": [0, 0, 0, 49, 49, 111, 119, 119, 131, 131, 175, 249, 270, 270, 309, 309, 612, 683], "ζ = 3/8*": [8, 8, 16, 48, 48, 107, 119, 119, 130, 130, 176, 249, 271, 271, 309, 309, 612, 683], "ζ = 3/4*": [16, 16, 31, 45, 45, 99, 120, 120, 129, 129, 180, 248, 272, 272, 308, 308, 612, 682], "ζ = 9/8*": [24, 24, 41, 41, 43, 90, 121, 121, 127, 127, 183, 248, 273, 273, 307, 307, 612, 682], "ζ = 3/2": [28, 28, 38, 38, 48, 85, 122, 122, 126, 126, 184, 248, 273, 273, 307, 307, 612, 682]}}, "density_of_states": {"bin_width_cm-1": 40, "percent_of_modes": [5, 18, 12, 22, 9, 0, 6, 6, 5, 5, 0, 0, 0, 0, 5, 5, 1, 0]}, "mean_frequency_cm-1": 209, "mean_frequency_by_element_cm-1": {"Ba": 95, "Cu": 167, "O": 373, "F": 153}, "debye_temperature_of_the_mean_frequency_K": 401, "widest_gap_cm-1": 187, "branch_groups": [{"branches": 12, "range_cm-1": [0, 249], "kinetic_energy_percent": {"Ba": 48, "F": 24, "Cu": 22}}, {"branches": 4, "range_cm-1": [258, 389], "kinetic_energy_percent": {"O": 91}}, {"branches": 2, "range_cm-1": [576, 683], "kinetic_energy_percent": {"O": 84, "Cu": 16}}], "zero_point_energy_meV_per_atom": 38.9, "vibrational_free_energy_meV_per_atom": {"50 K": 38, "100 K": 33, "200 K": 12, "298 K": -19, "600 K": -154, "1000 K": -391}, "vibrational_entropy_J_per_K_mol_atoms": {"50 K": 5.5, "100 K": 13.6, "200 K": 25.8, "298 K": 34.2, "600 K": 50.5, "1000 K": 63.0}, "isochoric_heat_capacity_J_per_K_mol_atoms": {"50 K": 8.5, "100 K": 14.8, "200 K": 20.1, "298 K": 22.2, "600 K": 24.1, "1000 K": 24.6}, "isochoric_specific_heat_at_298_K_J_per_g_K": 0.342, "mean_on_site_force_constant_N_per_m": {"Ba": 100, "Cu": 207, "O": 156, "F": 29}, "rms_displacement_along_one_axis_at_298_K_Å": {"Ba": 0.126, "Cu": 0.138, "O": 0.138, "F": 0.168}, "rms_displacement_along_one_axis_at_0_K_Å": {"Ba": 0.042, "Cu": 0.052, "O": 0.065, "F": 0.081}, "rms_displacement_by_axis_at_298_K_Å": {"Ba": {"c": 0.151, "perpendicular to c": 0.111}, "Cu": {"c": 0.152, "perpendicular to c": 0.13}, "O": {"c": 0.16, "perpendicular to c": 0.126}, "F": {"c": 0.141, "perpendicular to c": 0.18}}}, "ground_state": {"method": "r²SCAN", "program": "dft", "energy_above_hull_meV_per_atom": 23, "magnetic_order": "none"}, "notes_on_the_results": {"notes": ["The zone's boundary is listed only where a wave doubles the cell. The softest mode there has 56% of its kinetic energy on Ba, 24% on Cu and 11% on O. F moves furthest."]}, "run_times": {"this_property": ["r²SCAN single point, 9 runs (6 atoms, 256 k-points): 11 to 24 s each on 4 vCPUs (AMD EPYC), summing to 3.0 min.", "r²SCAN single point, 40 runs: from 9 s (12 atoms, 128 k-points) to 32 s (24 atoms, 64 k-points) on 16 vCPUs (AMD EPYC), summing to 13 min.", "r²SCAN DFPT permittivity and Born charges with their ground state (6 atoms, 196 k-points, further k-points of its own for the field's response): 11 s on 16 vCPUs (AMD EPYC).", "phonopy, phonon spectrum and thermal properties from given force constants (6 atoms): 2 s on 4 vCPUs (AMD EPYC).", "phonopy, phonon density of states from given force constants (6 atoms): 2 s on 4 vCPUs (AMD EPYC).", "phonopy, phonon dispersion from given force constants (6 atoms): 1 s on 4 vCPUs (AMD EPYC).", "Together these used 3.7 vCPU-hours."]}}